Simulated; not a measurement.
{"formula": "KTc(SO4)2", "space_group": "R-3", "property": "magnetic ground state among collinear orders", "method": {"name": "r²SCAN", "program": "dft", "known_error": "On insulators without a U in our tests, it told rightly whether a magnet has a net moment or is an antiferromagnet in 124 of 135, missed measured ordered moments by 0.4 μB on average, and gave an order to 9 of 22 that really have none. Its competing phases and elements may have used any of our builds. Put on one zero, their energies agreed within 0.13 meV per atom in nine of ten, but about one magnetic run in fifty ended in another state."}, "notes": ["The moments are spins alone, and a site's is that within a sphere whose radius is about 0.4 of its atom's shortest bond. That holds only a third to three quarters of a 4d or 5d ion's spin."], "caution": "Some of these results are doubtful; see the notes after them.", "structure": {"cell": {"a": 4.796, "c": 24.056}, "sites": [["K", "3a", 0, 0, 0], ["Tc", "3b", 0, 0, 0.5], ["S", "6c", 0, 0, 0.2397], ["O", "6c", 0, 0, 0.2999], ["O", "18f", 0.0175, 0.3016, 0.2188]], "relaxed_in": "r²SCAN", "starting_structure": "a calculated one from the Alexandria database"}, "values": {"magnetic_order": "ferromagnetic", "kind_of_order_is_decided_in_this_method": false, "net_moment_μB_per_formula_unit": 2.0, "magnetisation_T": 0.15, "site_moments_μB": {"Tc": 1.23}, "list_of_orders_from_another_structure_or_filling": [{"order": "spins opposed in none of the Tc–Tc pairs at 4.80 Å and all at 8.46 Å", "energy_meV_per_magnetic_atom": 0.0}, {"order": "parallel spins", "energy_meV_per_magnetic_atom": 0}, {"order": "spins opposed in 2/3 of the Tc–Tc pairs at 4.80 Å and none at 8.46 Å", "energy_meV_per_magnetic_atom": 0.9}]}, "ground_state": {"method": "r²SCAN", "program": "dft", "energy_above_hull_meV_per_atom": 26}, "notes_on_the_results": {"notes": ["By their coarse meshes of k-points, the list's energies can be several meV off.", "The runs in the list of orders had another structure, spin state or filling of the orbitals than the ground state, so their energies don't measure the coupling of its spins.", "The lowest orders that were compared lie within 1 meV per magnetic atom of each other, so in this method the crystal would order only below about 10 K, if at all, unless other pairs of spins couple more strongly.", "The magnetic order is undecided, since the lowest states are too close to rank with confidence. One of them has opposed spins and no net moment, and the values are for another.", "This is the lowest state found from 12 collinear starts. The list's distances and energies, per Tc, are from rougher runs with fewer k-points, on one structure close to the final one. With the two compared states relaxed and with the full k-points, the best other state lies within 0.1 meV per Tc of it. In the rougher runs, an opposed order at +0.9 meV per Tc has a gap in r²SCAN that is 0.15 eV wider than parallel spins'.", "Parallel spins gain 167 meV per Tc on leaving the crystal's symmetry, under which the electrons share a degenerate level's orbitals equally. That comes from filling some of those orbitals rather than others, together with the distortion, and mostly from the filling if the atoms hardly move.", "A distortion to a lower symmetry strains the crystal by up to 0.6% and shifts atoms by up to 0.07 Å, which is averaged out in the structure that is given.", "Without a U, the gap in r²SCAN of a compound with moments on an open d shell can be several times too narrow."]}}